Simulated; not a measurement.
{"formula": "Rb2LiInAs2", "space_group": "Ibam", "property": "band gap", "method": {"name": "HSE06, without phonons or spin–orbit coupling, but for the values that name the coupling", "program": "dft", "known_error": "In our tests on 150 semiconductors to which it gave 1 to 4 eV, HSE06 missed the measured gap by 0.3 eV on average, and was up to about 1 eV too narrow in ionic ones."}, "notes": ["Coordinates of k are in the reciprocal axes of the conventional cell."], "caution": "The crystal's structure or ground state is in some doubt; see the notes after the results.", "structure": {"cell": {"a": 6.516, "b": 15.864, "c": 6.615}, "sites": [["Rb", "8j", 0.235, 0.1748, 0], ["Li", "4a", 0, 0, 0.25], ["In", "4b", 0.5, 0, 0.25], ["As", "8j", 0.2394, 0.4068, 0]], "relaxed_in": "r²SCAN+rVV10", "starting_structure": "a calculated one, made by putting other elements into a structure from the Materials Project or the Crystallography Open Database and relaxing it with the learned potential PET-OMat"}, "values": {"band_gap_eV": 1.45, "gap_type": "indirect", "valence_top_at": "zone-boundary point k = (0, 1, 0)", "conduction_bottom_at": "Γ", "least_direct_gap_eV": 1.53, "least_direct_gap_at": "Γ", "band_gap_with_spin_orbit_eV": 1.41}, "ground_state": {"method": "r²SCAN+rVV10", "program": "dft", "energy_above_hull_meV_per_atom": 13, "band_gap_eV": 1.19, "magnetic_order": "none"}, "notes_on_the_results": {"notes": ["The gap with spin–orbit coupling is HSE06's, less the 0.04 eV that the coupling takes from the gap in r²SCAN on this structure.", "The remaining notes are on the crystal's structure and ground state.", "The crystal lies 13 meV per atom above another structure of this formula, one built by analogy with a form of K₂LiInAs₂, in space group Cmce."]}, "run_times": {"this_property": ["HSE06 single point with band energies (12 atoms, 48 k-points, bands at 3 k-points): 19 s on 16 vCPUs (AMD EPYC).", "r²SCAN single point, 2 runs (12 atoms): 8 s (32 k-points) and 11 s (120 k-points) on 4 vCPUs (Intel Xeon).", "r²SCAN single point with band energies (12 atoms, 32 k-points, bands at 60 k-points): 15 s on 16 vCPUs (Intel Xeon).", "r²SCAN single point with band energies (12 atoms, 32 k-points, bands at 16 k-points): 10 s on 4 vCPUs (Intel Xeon).", "r²SCAN+SOC single point with band energies (12 atoms, 32 k-points, with a search for the band edges over many further k-points): 10 s on 16 vCPUs (AMD EPYC).", "Together these used 14 vCPU-minutes.", "Of these, the runs added for a study of the band edges with spin–orbit coupling (methods run: r²SCAN, r²SCAN+SOC) used 8.6 vCPU-minutes.", "A calculation may also rest on runs that weren't added for it."]}}